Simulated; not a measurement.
{"formula": "MgAl2C2", "space_group": "P-3m1", "property": "point defect", "of": {"defect": "Li on Mg's site"}, "method": {"name": "HSE06 supercell at one k-point, with the atoms held where r²SCAN left them after a search in PBEsol, and corrected for its size", "program": "VASP 6.6.1, with our DFT code for the band gap and the permittivities, and pydefect 0.10.1 for the correction", "known_error": "Only two deep acceptors' levels were checked, which were 0.06 and 0.13 eV deeper than measured."}, "notes": ["Charges from +1 to −1 were calculated, in a supercell of 90 atoms whose images lie 10.1 Å apart. There, at one mean-value k-point, away from Γ, VASP relaxed eight defect structures with PBEsol, and then, with r²SCAN, the best at each charge that the defect held. A relaxation stops, often at its first step in the second functional, once it is predicted to gain under 4 meV more in the first or 8 meV in the second, and that gain is counted. One that runs out of steps may have up to 50 meV left. The size correction (after Kumagai and Oba) uses a static permittivity of 15 to 30 by axis.", "Only the nearest neighbours are listed, so longer bonds may be left out.", "The remaining notes are on the crystal's structure and ground state.", "The gap in r²SCAN is typically 20 to 30% too narrow, by our tests."], "caution": "Some of these results are doubtful; see the notes after them.", "structure": {"cell": {"a": 3.373, "c": 5.785}, "sites": [["Mg", "1a", 0, 0, 0], ["Al", "2d", "1/3", "2/3", 0.3506], ["C", "2d", "1/3", "2/3", 0.7296]], "relaxed_in": "r²SCAN", "starting_structure": "a measured one from the Crystallography Open Database"}, "values": {"host_band_gap_eV": 2.49, "stable_charges": [0, -1], "transition_levels": [{"charges": "0/-1", "above_valence_band_eV": 0.02, "below_conduction_band_eV": 2.47, "kind": "shallow acceptor"}]}, "ground_state": {"method": "r²SCAN", "program": "our DFT code", "energy_above_hull_meV_per_atom": 0, "magnetic_order": "none"}, "notes_on_the_results": {"notes": ["VASP then ran HSE06 on two of the defect's structures and on the perfect cell, with the atoms held. Those are the states that were stable in r²SCAN or might become so, and the hybrid hasn't tested any other charge. The valence-band top is the perfect cell's highest level, moved by r²SCAN's step from its k-point to the true top, and the gap of 2.5 eV is HSE06's by our DFT code.", "As the Fermi level rises through the gap, the defect's charge goes from 0 to −1. (0/−1) is shallow: no deeper state of its hole was found, and a hydrogen-like model with a calculated band mass of 0.62 free-electron masses binds it by roughly 0.023 eV. No positive state was found to be stable in the gap.", "Counting from the valence-band top, the study from r²SCAN's energies, in the same gap, has (0/−1) shallow, about 0.023 eV from the valence-band top by a hydrogen-like model.", "At a charge of −1, it has 6 C at 2.52 to 2.56 Å and 6 Al at 2.76 Å, where Mg had 6 C at 2.50 Å and 6 Al at 2.81 Å.", "In HSE06 some of the charge is in a band at a charge of 0, so that state is left out.", "These further numbers aren't settled. A state at a charge of 0 isn't counted, since some of the charge is in a band. If it is counted, then by HSE06's own states, at 0 and −1, (0/−1) lies 0.02 eV above the valence-band top. The energy of so spread a hole depends on the cell. At its one k-point, the perfect crystal's highest filled level lies 0.26 eV below the valence-band top, and the hole gains up to 0.13 eV by exchange with itself.", "A shallow level's depth isn't the hybrid's own, since the model takes its mass and permittivity from the study in r²SCAN. HSE06 often makes so wide a gap too narrow, by a few tenths of an eV or, in the widest, by over 2 eV, so levels may lie further from one edge or both than is given, and one just inside the true gap may be missed."]}, "run_times": {"this_property": ["Our DFT code, r²SCAN single point (5 atoms, 196 k-points): 5 s on 4 vCPUs (AMD EPYC).", "Our DFT code, HSE06 single point with band energies (5 atoms, 196 k-points, bands at 3 k-points): 16 s on 16 vCPUs (AMD EPYC).", "Our DFT code, r²SCAN single point with band energies (5 atoms, 375 k-points, bands at 4 k-points): 3 s on 4 vCPUs (Intel Xeon 6975P-C).", "Our DFT code, r²SCAN DFPT Γ-point phonons, permittivity and Born charges with their ground state (5 atoms, 196 k-points, further k-points of its own for the field's response): 10 s on 4 vCPUs (AMD EPYC 9R45).", "pydefect, finite-size charge corrections, 9 runs: 2 to 3 s each on 4 vCPUs (AMD EPYC), summing to 21 s.", "Its runs, timed or not, include those on the perfect crystal, and the semilocal search for the defect's structures."]}}